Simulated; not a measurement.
{"formula": "ZnGa2O4", "space_group": "Fd-3m", "property": "the optical frequencies, with the atoms that move in each", "method": {"name": "lattice dynamics at Γ, starting from the crystal as relaxed in BLYP", "program": "our DFT code", "run_in": "BLYP", "as_run": ["Our DFT code calculated the vibrations at Γ by perturbation theory in BLYP, for the relaxed crystal."], "in_general": "The harmonic frequencies at the zone centre of the primitive cell are calculated in the ground state's own method and magnetic order, for a metal or an insulator. They leave out the longitudinal shift, anharmonicity and the rest of the zone, so they can't show that a crystal is stable. Against 15 or more crystals' measurements, r²SCAN's and HSE06's highest frequency was typically 2 or 3% off, more if soft. Our DFT code gives the force constants, or VASP the forces on displaced atoms, from which our own scripts take them. The scripts impose the crystal's symmetry and the acoustic sum rule, and find the modes."}, "notes": ["Our DFT code calculated the vibrations at Γ by perturbation theory in BLYP, for the relaxed crystal."], "values": {"lowest_optical_vibration_at_Γ_in_cm⁻¹": 121, "highest_vibration_at_Γ_without_the_longitudinal_shift_in_cm⁻¹": 644}, "structure": {"origin_choice": 2, "cell": {"a": 8.532}, "sites": [["Zn", "8a", 0.125, 0.125, 0.125], ["Ga", "16d", 0.5, 0.5, 0.5], ["O", "32e", 0.2618, 0.2618, 0.2618]], "relaxed_in": "BLYP", "starting_structure": "a calculated one from the Materials Project"}, "notes_on_the_results": {"notes": ["Optical vibrations at Γ in cm⁻¹, each with the element that has the largest share of its kinetic energy: 121 (×3, 96% Ga), 162 (×3, 56% Zn), 172 (×3, 96% Zn), 195 (×2, 100% Ga), 293 (×3, 100% O), 298 (×3, 62% Ga), 330 (×2, 100% O), 353 (×3, 58% O), 374 (×3, 96% O), 376 (100% Ga), 408 (×3, 96% O), 496 (×3, 92% O), 505 (×2, 100% O), 549 (×3, 100% O), 631 (100% O), 644 (100% O). In a polar crystal these are the transverse frequencies.", "Each element's frequency in cm⁻¹, if one of its atoms moved in every primitive cell, all in step, with the other atoms held, as a root mean square over sites and directions: Zn 188, Ga 238 and O 435. The root mean square of all the frequencies at Γ, with the three acoustic ones as zero, is 359 cm⁻¹."]}, "run_times": {"this_calculation": ["Our DFT code, BLYP DFPT Γ-point phonons with their ground state (14 atoms, 5×5×5 k-mesh): 22 s on 16 vCPUs (Intel Xeon)."]}}